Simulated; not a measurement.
{"formula": "Ti2WGa2", "space_group": "P4/mbm", "property": "optical response and colour of a metal", "method": {"name": "r²SCAN", "program": "dft", "known_error": "In our tests on 21 metals, its reflectance near 633 nm missed the measured one by 4 percentage points in the median, but by 19 to 28 in copper, TiN and AuAl₂, and in an earlier test by 38 in VN."}, "notes": ["The spectrum is that of independent particles, without local fields or spin–orbit coupling. The free electrons' damping isn't calculated, but taken as 0.1 eV. The transitions between bands are smeared by 0.1 eV, and their lifetimes, which would smooth peaks and dips, are left out.", "A reflectance is a flat surface's at normal incidence, and the colour is that of its mirror reflection in daylight. They and ε are means over polarisations. The film is free-standing and has that mean ε, and the sunlight is AM1.5G. The sphere is far smaller than the wavelength, and a value for a range is a mean over photon energy. The dip is the lowest clear local minimum from 390 to 750 nm, and its place is only rough.", "The lowest plasmon is taken as the first energy at which ε₁ rises through zero with an ε₂ under 2, or under 5 if that zero is sharp. The strongest peak of energy loss can lie far higher. Over 8 eV ε₁ often grazes zero, so the plasmon can be many eV wide, and another zero could have counted. Its energy hasn't been tested against measurement."], "structure": {"cell": {"a": 6.764, "c": 3.398}, "sites": [["Ti", "4g", 0.1771, 0.6771, 0], ["W", "2b", 0, 0, 0.5], ["Ga", "4h", 0.3729, 0.8729, 0.5]], "relaxed_in": "r²SCAN", "starting_structure": "a calculated one from the Alexandria database"}, "values": {"unscreened_plasma_energy_of_free_electrons_eV": 4.02, "least_unscreened_plasma_energy_over_polarisations_eV": 3.59, "polarisation_of_plasmon_and_onset": "along c", "lowest_plasmon_eV": 18.92, "interband_onset_eV": null, "reflectance_percent": {"450 nm": 48, "550 nm": 48, "633 nm": 47, "650 nm": 48}, "permittivity_at_633_nm": {"ε1": 6.1, "ε2": 18}, "dip_in_reflectance": {"wavelength_nm": 620, "reflectance_percent": 47}, "interband_ε2": {"0.5 eV": 33, "0.75 eV": 32, "1 eV": 25, "1.25 eV": 23, "1.5 eV": 19, "2 eV": 17, "3 eV": 18, "5 eV": 8.2}, "colour_CIELAB": {"L*": 75, "a*": 0, "b*": 0, "C*": 0}, "sunlight_absorbed_by_an_opaque_piece_percent": 47, "daylight_through_a_10_nm_film_percent": 25, "width_of_hyperbolic_range_eV": 0.0, "absorption_of_a_small_sphere_in_water_um2_per_um3": {"400 to 700 nm": 12, "700 to 1350 nm": 6.2}, "mean_interband_ε2_from_800_to_2500_nm": 26}, "ground_state": {"method": "r²SCAN", "program": "dft", "energy_above_hull_meV_per_atom": 77, "magnetic_order": "none"}, "notes_on_the_results": {"notes": ["The free electrons' plasma energy is 4.02 eV (3.6 across c and 4.8 along c). The plasmon is given for light polarised along c, where the crystal conducts best. That polarisation's ε₁ first rises through zero at 1.24 eV, but with an ε₂ of 15 that is too damped to count as a plasmon. The lowest zero that is sharp, or has little loss, is the plasmon at 18.92 eV.", "For light polarised along c, the ε₂ of the transitions between bands is already over 1 at 0.3 eV, the lowest energy that is looked at, so no onset is given. A clear window, in which it stays under 1 just above the plasmon, is looked for only where the plasmon lies under 5 eV.", "At 633 nm, depending on the polarisation, it reflects 50% across c and 41% along c, a contrast of 9 points.", "The absorption of a small sphere of it in water has no strong, clear peak between 0.5 and 5 eV, but rises to 54 μm² per μm³ by 5 eV. The sphere's plasmon needs ε₁ near −3.5 and a small ε₂.", "From 5.94 eV to 7.66 eV, ε₁ is negative for one polarisation and positive for another, and that is the widest of several such stretches. But to count as hyperbolic it has to be larger in size than ε₂ in both, and no such range is 0.05 eV wide. Within that stretch it comes nearest at 6.19 eV, where ε is 2.0 + 7.3i across c and −2.8 + 10i along c."]}, "run_times": {"this_property": ["r²SCAN single point with independent-particle optics (10 atoms, 400 k-points, 200-point k-mesh for the optics, 144 bands, k·p interpolation between the k-points): 2.1 min on 4 vCPUs (Intel Xeon)."]}}